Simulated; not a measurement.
{"formula": "C6H8Cl8N4Pt", "space_group": "Pnnm", "property": "refractive index and optical absorption", "method": {"name": "r²SCAN+rVV10 by independent particles, moved to HSE06's gap, without excitons, local fields, phonons or spin–orbit coupling", "program": "dft", "known_error": "In our tests on three crystals of molecules or rare-gas atoms the refractive index was 6 to 9% too high, partly because their relaxed cells are denser than the measured ones."}, "notes": ["If p, d or f levels of Pt form a band edge, spin–orbit coupling mixes them, which can brighten a weak or forbidden transition, though not one that parity forbids, and can shrink the spread between polarisations.", "If this gap lies between the filled and the empty d levels of Pt, excitations within that shell can absorb light far below it.", "The onsets rest on HSE06's gap, which is too narrow in such crystals, and leave out excitons, which lower a real edge and so take back much of that error, or reverse it. In our two tests, that gap lay 0.3 and 0.4 eV above the measured edge of absorption.", "Coordinates of k are in the reciprocal axes of the conventional cell.", "The remaining notes are on the crystal's structure and ground state.", "In a crystal of molecules, the gap in r²SCAN+rVV10 was typically 35 to 45% narrower than by G₀W₀ in our tests.", "With spin–orbit coupling a gap in r²SCAN+rVV10 is usually too narrow, so it needn't be nearer the real one than the gap without."], "values": {"refractive_index_at_long_wavelengths": 1.85, "electronic_permittivity": 3.43, "refractive_index_at_589_nm": 1.91, "refractive_index_at_589_nm_by_polarisation": {"along a": 1.99, "along b": 1.92, "along c": 1.81}, "birefringence_at_long_wavelengths": 0.169, "birefringence_at_589_nm": 0.176, "abbe_number": 19, "onset_of_direct_absorption_at_1_per_μm_eV": 3.53, "onset_above_band_gap_eV": 0.18, "onset_of_direct_absorption_at_10_per_μm_eV": 4.08, "direct_absorption_at_589_nm_per_μm": 0, "efficiency_of_an_ideal_solar_cell_0.5_μm_thick_by_direct_absorption_percent": 1.1}, "structure": {"cell": {"a": 7.508, "b": 15.422, "c": 6.804}, "sites": [["Pt", "2a", 0, 0, 0], ["C", "4g", 0.2441, 0.3167, 0], ["C", "4g", 0.4419, 0.2107, 0], ["C", "4g", 0.4688, 0.7126, 0], ["N", "4g", 0.2633, 0.2308, 0], ["N", "4g", 0.4053, 0.3522, 0], ["H", "4g", 0.1581, 0.1884, 0], ["H", "4g", 0.3289, 0.6981, 0], ["H", "4g", 0.4296, 0.417, 0], ["H", "4g", 0.4878, 0.1446, 0], ["Cl", "4g", 0.0499, 0.3697, 0], ["Cl", "4g", 0.115, 0.8592, 0], ["Cl", "8h", 0.2064, 0.0371, 0.2414]], "relaxed_in": "r²SCAN+rVV10", "starting_structure": "a measured one from the Crystallography Open Database"}, "ground_state": {"method": "r²SCAN+rVV10", "program": "dft", "energy_above_hull_meV_per_atom": 136, "magnetic_order": "none"}, "notes_on_the_results": {"notes": ["Every transition is moved up by 1.01 eV, which makes the least direct gap 3.39 eV, as in HSE06. The band gap in HSE06 is 3.35 eV, and without phonons nothing is absorbed between the two.", "The transition across r²SCAN+rVV10's least direct gap, at the zone-boundary point k = (0.5, 0, 0.5), is forbidden or nearly so: its Kane energy 2|p|²/m is under 0.01 eV. The first transition at that point whose mean Kane energy is 1 eV or more lies 1.21 eV higher.", "Some polarisation reaches 1 per μm at 3.50 eV, and at 3.67 eV all of them do, a spread of 0.18 eV. By axis, it is first reached at 3.59 eV along a, 3.67 eV along b and 3.50 eV along c.", "Up to 10 eV, the mean ε₂, smoothed by 0.1 eV, has 6 peaks, of which the lowest in energy and the most prominent are 3.3 at 4.5 eV, 8.5 at 6.1 eV, 2.7 at 7.0 eV and 2.6 at 9.4 eV."]}, "run_times": {"this_property": ["HSE06 single point with band energies (54 atoms, 18 k-points, bands at 7 k-points): 55 s on 32 vCPUs (Intel Xeon).", "r²SCAN+rVV10 single point with independent-particle optics (54 atoms, 24 k-points, 12-point k-mesh for the optics, 302 bands, k·p interpolation between the k-points): 52 s on 16 vCPUs (AMD EPYC).", "r²SCAN+rVV10 single point with independent-particle optics (54 atoms, 24 k-points, 1 k-point for the optics, 87 empty bands): 23 s on 16 vCPUs (AMD EPYC).", "Together these used 49 vCPU-minutes."]}}